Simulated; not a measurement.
{"formula": "Tb3Cu4Sn4", "space_group": "Immm", "property": "relaxed structure and formation energy", "method": {"name": "r²SCAN", "program": "our DFT code", "known_error": "On compounds of trivalent lanthanides with 4f in the core in our tests, it missed measured volumes by 1.5% and five formation enthalpies by 0.1 eV per atom on average. Its competing phases and elements may have used one too. Put on one zero, their energies agreed within 0.13 meV per atom in nine of ten, but about one magnetic run in fifty ended in another state."}, "notes": ["A learned potential took the relaxation's first steps, and DFT finished it. No distortion of lower symmetry was looked for, except any that an order of spins or orbitals brings, so the crystal may be unstable against one.", "The values with spin–orbit coupling rest on a further run, with no atom moved. All the others leave it out. The coupling's change in the states at the Fermi level is from a coarse mesh of k-points, which in our tests left it up to 0.06 per eV per atom off.", "The hull is built from a list of measured and predicted phases of these elements, in the same method. Most of those were relaxed by a learned potential and then loosely by DFT, which in a few left the potential's cell as it was.", "The states at the Fermi level are averaged over about 0.1 eV.", "A label such as Tb1 counts that element's sites, in the structure's order.", "The formation energy is relative to hcp Tb (taken without spin, though weak 5d moments would lower it by about 20 meV per atom), fcc Cu and grey Sn.", "Tb is calculated as trivalent, with its 4f electrons held in the core, so their moment and levels are left out. Its PAW file is pslibrary's, regenerated with an added f projector that was set by agreement with VASP.", "Holding 4f in the core leaves false steps in formation energy from one lanthanide to the next. The energy above the hull mostly cancels these steps. r²SCAN puts grey tin, the reference for Sn, about 0.1 eV per atom too far below white tin, the metal (against the real difference in Mehl et al., arXiv:2010.07168). So a metal's formation energy can be about 0.1 eV too high for each Sn atom, as our fit to measured intermetallics also finds, with a wide scatter. That changes its energy above the hull only where elemental Sn is a competing phase. A frozen 4f shell overstates the lanthanides' contraction. In our r²SCAN tests against measured cells, insulators' volumes were typically 2% too large with Pr or Nd and 1 to 2% too small with Dy to Tm, against 0.5% too large with Y, La or Lu.", "Its values with spin–orbit coupling are our DFT code's without it, plus the changes that VASP finds in r²SCAN, since our DFT code can't add it with our PAW files that hold 4f electrons in the core."], "structure": {"cell": {"a": 4.457, "b": 6.923, "c": 14.673}, "sites": [["Tb", "2a", 0, 0, 0], ["Tb", "4j", 0.5, 0, 0.368], ["Cu", "8l", 0, 0.3139, 0.3299], ["Sn", "4h", 0, 0.2022, 0.5], ["Sn", "4i", 0, 0, 0.2164]], "relaxed_in": "r²SCAN", "before_relaxation": {"source": "a calculated one from the Materials Project", "space_group": "Immm", "cell": {"a": 4.456, "b": 6.918, "c": 14.705}, "sites": [["Tb", "2a", 0, 0, 0], ["Tb", "4j", 0.5, 0, 0.3678], ["Cu", "8l", 0, 0.313, 0.33], ["Sn", "4h", 0, 0.2023, 0.5], ["Sn", "4i", 0, 0, 0.2163]]}}, "values": {"formation_energy_eV_per_atom": -0.579, "energy_above_hull_meV_per_atom": 0, "band_gap_eV": 0.0, "states_at_fermi_level_per_eV_per_atom": 0.19, "unenhanced_sommerfeld_coefficient_mJ_per_K2_per_mol_of_atoms": 0.45, "density_g_per_cm3": 8.84, "volume_Å3_per_atom": 20.58, "magnetic_order_without_4f_moments": "none", "formation_energy_with_spin_orbit_eV_per_atom": -0.577, "band_gap_with_spin_orbit_eV": 0.0, "states_at_fermi_level_with_spin_orbit_per_eV_per_atom": 0.19, "dimensions_of_bonding": 3, "is_polar": false, "nearest_neighbours_Å": {"Cu–Cu": 2.58, "Cu–Sn": 2.61, "Tb–Sn": 3.04}, "neighbours": {"Tb1": "6 Sn (4 at 3.04 and 2 at 3.18 Å)", "Tb2": "8 Sn (2 at 3.15, 4 at 3.27 and 2 at 3.68 Å), 6 Cu (4 at 3.16 and 2 at 3.18 Å) and 3 Tb (1 at 3.87 and 2 at 3.97 Å)", "Cu": "1 Cu at 2.58 Å, 4 Sn (1 at 2.61, 2 at 2.66 and 1 at 2.74 Å) and 3 Tb (2 at 3.16 and 1 at 3.18 Å)", "Sn1": "2 Cu at 2.61 Å, 1 Sn at 2.80 Å and 6 Tb (2 at 3.04 and 4 at 3.27 Å)", "Sn2": "6 Cu (4 at 2.66 and 2 at 2.74 Å) and 5 Tb (2 at 3.15, 1 at 3.18 and 2 at 3.68 Å)"}, "lowest_mixture_of_other_formulas": [{"formula": "TbCuSn", "space_group": "P6_3mc", "share_of_atoms": 0.818, "formation_energy_eV_per_atom": -0.686, "structure_is_from": "the Materials Project"}, {"formula": "Cu", "share_of_atoms": 0.091}, {"formula": "Sn", "share_of_atoms": 0.091}], "energy_above_that_mixture_meV_per_atom": -17}, "measured": ["The measured magnetic order is antiferromagnetic, by neutron diffraction, on a powder (Wawrzyńska and Szytuła, Materials Science-Poland, 2006). The calculation holds the 4f electrons of Tb in the core, and so leaves out their moments.", "A real order can be non-collinear, or repeat over a longer distance than any of the few arrangements that are calculated."], "notes_on_the_results": {"notes": ["Another structure of this formula, one built by analogy with a form of Ho₃Cu₄Sn₄, in space group C2/m, is level with the crystal, and has nearly the same volume.", "The relaxed crystal is itself among the listed phases, one from the Materials Project, and the Materials Project or the COD lists a sample in its space group.", "No lower state came from starting with parallel spins."]}, "run_times": {"relaxation_and_ground_state": ["Our DFT code, r²SCAN single point, 4 runs (11 atoms): from 10 s (135 k-points, light settings) to 18 s (48 k-points, spin-polarised) on 4 vCPUs (AMD EPYC), summing to 60 s.", "Our DFT code, r²SCAN single point (11 atoms, 432 k-points): 12 s on 16 vCPUs (AMD EPYC).", "Our DFT code, r²SCAN relaxation (11 atoms, 200 k-points, 5 steps): 17 s on 16 vCPUs (AMD EPYC).", "Our DFT code, r²SCAN single point with band energies (11 atoms, 192 k-points, bands at 171 k-points): 16 s on 16 vCPUs (AMD EPYC)."]}}